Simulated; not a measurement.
{"formula": "KFeCl4", "space_group": "Pnna", "property": "altermagnetism and spin splitting", "method": {"name": "r²SCAN+U+rVV10 (U = 2.5 eV on Fe)", "program": "dft", "known_error": "Its classing of a given order agreed with a second analysis for all 137 antiferromagnets in our tests, so it is as sure as the calculated order and structure."}, "notes": ["These values belong to the calculated collinear order, which may well not be the real one, and another order would have others.", "The remaining notes are on the crystal's structure and ground state.", "In our tests on five chlorides and bromides, the gap in r²SCAN with a U was up to 1.5 eV too narrow.", "r²SCAN+U+rVV10 can choose the wrong magnetic order, or give one to a crystal that really has none."], "values": {"is_altermagnet": false, "largest_spin_moment_within_a_sphere_μB": 3.91, "best_other_order_less_best_altermagnet_meV_per_magnetic_atom": -1.3}, "structure": {"cell": {"a": 7.296, "b": 9.642, "c": 9.531}, "sites": [["K", "4d", 0.1787, 0.25, 0.25], ["Fe", "4c", 0.25, 0, 0.6838], ["Cl", "8e", 0.0086, 0.0455, 0.8165], ["Cl", "8e", 0.1675, 0.679, 0.9468]], "relaxed_in": "r²SCAN+U+rVV10 (U = 2.5 eV on Fe)", "starting_structure": "a calculated one from the Materials Project"}, "ground_state": {"method": "r²SCAN+U+rVV10", "program": "dft", "energy_above_hull_meV_per_atom": 0, "magnetic_order": "antiferromagnetic"}, "notes_on_the_results": {"notes": ["In the calculated order, spins are parallel out to 4.98 Å, and opposed in all of the Fe–Fe pairs at 5.06 Å and in all at 7.05 Å. The real crystal's pattern can be another.", "It isn't an altermagnet, since an inversion takes one spin's atoms to the other's, which makes the two spins' bands the same at every k-point. Of the orders that were searched, the best altermagnet lies 1.3 meV per Fe higher. That compares the best order of each sort on the structure and k-points of the search's rougher runs, and so leaves out what each gains by relaxing.", "The remaining notes are on the crystal's structure and ground state.", "The crystal's relaxation began in space group P2_1 with 24 atoms in the primitive cell, and ended within 0.03 Å of the higher symmetry of space group Pnna."]}}